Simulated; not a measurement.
{"property": "how strain changes a hop's barrier", "host": "zinc-blende BN", "formula": "BN", "defect": "an interstitial Hf", "symbol": "Hf_i", "method": "Plane-wave PAW DFT, in a supercell of 256 sites with one k-point away from Γ, Gaussian smearing of 0.01 eV and no symmetry, at 0 K and without vibrations, dispersion or spin–orbit coupling. The starts are the lowest form and the highest saddle of the lowest path for long-range travel that a search with elastic bands had found in r²SCAN, without strain and with an older build. r²SCAN relaxed the atoms to 0.005 eV/Å without strain, and to 0.01 at each strain of the series. The saddle, to twice those forces, came from a minimum-mode search that tested its curvature and order once but not its ends, and was mostly followed by relaxations across that mode and our own Newton steps along it. HSE06 and PBEsol each moved the atoms again, without strain. Each method has its own lattice and elastic constants, and its cutoff's middle is 570 eV in r²SCAN, 510 eV in HSE06 and 510 eV in PBEsol. Each relaxed cell was searched for lower electronic states. A strained one starts from the unstrained structure and magnetic order, so another form may come lower under strain. Dipoles come from the stress less the perfect supercell's, averaged over the defect's own symmetry. Charged formation energies have Kumagai and Oba's correction, with r²SCAN's static permittivity and its slope in the strain. Their dipoles take the band edge's own slope, in place of the program's estimated offset. A barrier is a plain difference of energies.", "known_error": "This kind missed its check against measurements. The main methods missed five measured migration volumes, all small, by 93% of their mean size on average. Only one was in a host with a gap, germanium, where r²SCAN has the right sign but over twice the size. No saddle's anisotropy was checked. A migration volume can depend on the supercell's size, mostly in oxides and Ge. In r²SCAN a larger supercell changed 13 of 77 migration volumes by over 10% and 0.5 Å³, with a median of 19% among those. Ten of them were among the 32 in oxides, and two among the five in Ge.", "definitions": "Strain and stress are positive in tension. The conventional cell's a lies along x and its b in the plane of x and y, and tensors are listed as xx, yy, zz, yz, xz and xy. The elastic dipole is minus the formation energy's slope in the strain, with the atoms' chemical potentials fixed. The relaxation volume is that energy's slope in the pressure, where 1 Å³ is 6.24 meV/GPa. It's the crystal's change of volume at a fixed number of sites. An atom's listed neighbours are only its nearest, and may leave out bonds that are over about a tenth longer. A charged defect's values depend on where its electrons go, and have the Fermi level tied to the valence band's top unless they name the conduction band. Where a strain splits either edge, dipoles and slopes take its mean. The barrier is the saddle's energy over the lowest form's, which needn't lie beside it, and leaves out the defect's formation. The migration dipole is the saddle's less the mean over the lowest form's orientations, and a positive migration volume means that pressure raises the barrier. Under biaxial strain the crystal is a film on the named plane with a free face, and under uniaxial stress a bar along the named direction with free sides, both by linear elasticity. Planes or directions that are alike in r²SCAN are listed apart where another method tells them apart. They may be alike only by chance. Otherwise that method's state has less symmetry, or a slight distortion was averaged away in r²SCAN, and then which of them is singled out is arbitrary. Slopes are for the printed orientation under each equivalent plane or direction. The series takes at each sign the one that lowers the energy most, as if the defect could turn, and does so for the form and the saddle separately, so it gives the easiest copy of this hop, which needn't be enough for long-range travel. The barrier's slopes hold only while a strain splits the lowest form's orientations by less than kT.", "notes": ["In its lowest form the added Hf has taken a site of B, and the lattice nearby has made room for the B that it ousted.", "This charge needn't be the stable one at a given Fermi level."], "host_crystal": {"space_group": "F-43m", "a_b_c_Å": {"r²SCAN": [3.61, 3.61, 3.61], "HSE06": [3.596, 3.596, 3.596], "PBEsol": [3.606, 3.606, 3.606]}, "volume_per_atom_Å3": {"r²SCAN": 5.88, "HSE06": 5.81, "PBEsol": 5.86}, "bulk_modulus_GPa": {"r²SCAN": 390, "HSE06": 404, "PBEsol": 386}, "elastic_constants_in_r²SCAN_GPa": {"C11": 823, "C12": 174, "C44": 467}, "band_gap_eV": {"r²SCAN": 5.0, "HSE06": 5.8, "PBEsol": 4.29}, "gap_under_pressure_meV_per_GPa": {"r²SCAN": 3.3, "HSE06": 3.3, "PBEsol": 2.7}}, "lowest_form": {"charge": 2, "net_spin_μB": 0, "structure_in_r²SCAN": {"point_group_within_0.04_Å": "m", "in_words": "One Hf has 4 N at 1.91 to 1.94 Å, 2 B at 2.46 Å and 11 B at 2.64 to 2.77 Å, and lies 0.16 Å from a site of B, which in the perfect crystal has 4 neighbours at a mean 1.56 Å. One B lies between the sites, with 2 N at 1.35 to 1.42 Å and 1 B at 1.47 Å. One B has 2 N at 1.43 Å and 1 B at 1.47 Å, and lies 0.69 Å from a site of B, which in the perfect crystal has 4 neighbours at a mean 1.56 Å. The host's other largest moves are N by 0.64 Å, N by 0.33 Å and N by 0.33 Å.", "nearest_atoms_Å": ["Hf 1.11 0.01 1.11", "B -0.55 -0.74 -0.55", "B -0.56 0.73 -0.56", "N 0.25 -1.50 0.25", "N -1.53 -1.03 -1.53", "N -1.57 1.16 0.36", "N 0.36 1.16 -1.57", "N 2.30 1.14 0.13", "N 0.13 1.14 2.30", "N 2.25 -1.04 2.25", "B -0.65 -2.02 1.28", "B 1.28 -2.02 -0.65", "B 1.30 2.02 -0.65", "B -0.65 2.02 1.30", "B -0.64 0.07 3.09", "B 3.09 0.07 -0.64", "B 1.23 -1.84 3.09", "B 3.09 -1.84 1.23", "B 3.08 1.92 1.20", "B 1.20 1.92 3.08"]}, "elastic_dipole_eV": {"r²SCAN": [55.0, 88.8, 55.0, -2.3, -5.0, -2.3], "HSE06": [56.1, 89.4, 56.1, -2.6, -5.1, -2.6], "PBEsol": [53.5, 84.3, 53.5, -2.7, -5.6, -2.7]}, "relaxation_volume_Å3": {"r²SCAN": 27.2, "HSE06": 26.6, "PBEsol": 26.5}, "relaxation_volume_with_the_Fermi_level_at_the_conduction_band_Å3": {"r²SCAN": 28.3, "HSE06": 27.7, "PBEsol": 27.3}}, "saddle": {"charge": 2, "net_spin_μB": 0, "structure_in_r²SCAN": {"point_group_within_0.04_Å": "1", "in_words": "One Hf lies between the sites, with 1 N at 1.80 Å, 2 B at 1.97 to 2.00 Å, 4 N at 1.98 to 2.21 Å, 2 B at 2.19 to 2.20 Å and 1 N at 2.42 Å. One B lies between the sites, with 2 N at 1.38 to 1.41 Å and 1 Hf at 1.97 Å. A site of B, which in the perfect crystal has 4 neighbours at a mean 1.56 Å, is empty, with 4 N at 1.77 to 1.93 Å from its middle. The host's other largest moves are N by 0.52 Å, B by 0.47 Å, N by 0.36 Å and N by 0.35 Å.", "nearest_atoms_Å": ["B 0.90 0.00 -0.43", "Hf -0.80 -0.17 0.56", "N 0.98 1.20 -1.10", "N 1.17 -0.70 0.77", "N -1.01 1.60 0.79", "N -1.20 -0.94 -1.23", "B -2.22 0.00 1.96", "N -1.04 -0.79 2.64", "B -2.02 -1.80 -0.26", "B -0.18 -1.84 1.85", "N -2.91 -0.78 0.80", "N -1.01 -2.58 0.77"]}, "Bader_charges_and_volumes_in_r²SCAN": "Hf +1.72 e and 9.1 Å³; B +1.75 e and 2.7 Å³", "elastic_dipole_eV": {"r²SCAN": [69.2, 66.9, 56.3, 3.0, -4.8, 12.4], "HSE06": [68.5, 67.5, 56.2, 3.3, -4.4, 11.7], "PBEsol": [64.7, 64.5, 53.7, 2.5, -4.8, 10.7]}, "relaxation_volume_Å3": {"r²SCAN": 26.3, "HSE06": 25.4, "PBEsol": 25.3}, "relaxation_volume_with_the_Fermi_level_at_the_conduction_band_Å3": {"r²SCAN": 27.4, "HSE06": 26.5, "PBEsol": 26.2}}, "hop": {"largest_moves_between_its_ends": "B by (1.3, -1.5, -0.2) Å, Hf by (1.0, 0.0, -0.9) Å and B by (-0.1, 0.1, 0.8) Å", "barrier_eV": {"r²SCAN": 3.88, "HSE06": 3.99, "PBEsol": 3.33}, "migration_dipole_eV": {"r²SCAN": [3.0, 0.7, -9.9, 3.0, -4.8, 12.4], "HSE06": [1.4, 0.3, -10.9, 3.3, -4.4, 11.7], "PBEsol": [1.0, 0.8, -9.9, 2.5, -4.8, 10.7]}, "migration_volume_Å3": {"r²SCAN": -0.9, "HSE06": -1.2, "PBEsol": -1.1}, "slopes_of_the_barrier": {"meV_per_%_of_biaxial_strain": {"(0 0 1)": {"r²SCAN": -78, "HSE06": -66, "PBEsol": -63}, "(0 1 0)": {"r²SCAN": 73, "HSE06": 97, "PBEsol": 93}, "(1 0 0)": {"r²SCAN": 105, "HSE06": 112, "PBEsol": 96}}, "meV_per_%_of_strain_under_uniaxial_stress": {"[1 1 0]": {"r²SCAN": -163, "HSE06": -149, "PBEsol": -138}, "[1 -1 0]": {"r²SCAN": 84, "HSE06": 83, "PBEsol": 74}, "[1 0 -1]": {"r²SCAN": -11, "HSE06": 5, "PBEsol": 0}, "[0 1 1]": {"r²SCAN": 23, "HSE06": 24, "PBEsol": 24}, "[0 1 -1]": {"r²SCAN": 83, "HSE06": 90, "PBEsol": 73}, "[1 0 1]": {"r²SCAN": 85, "HSE06": 93, "PBEsol": 94}}}, "classical_rates_with_an_assumed_prefactor_of_1e13_per_s": {"at_400_°C": {"log10_of_hops_per_s": {"r²SCAN": -16.1, "HSE06": -16.9, "PBEsol": -11.9}, "factor_at_1_GPa_of_pressure": {"r²SCAN": 1.1, "HSE06": 1.1, "PBEsol": 1.1}, "range_of_the_methods_in_decades": 5.0}}}, "agreement_of_the_methods": "Each of the defect's volumes and slopes has 3 methods. Of the 14 that aren't close to zero, they differ on the sign of 1 (the uniaxial slope for the barrier on [1 0 -1]), and their range is a median 13% of the largest size.", "series_in_r²SCAN": {"hydrostatic_pressure": {"volume_change_%": [-1.5, 0.0, 1.5], "pressure_GPa": [6.04, 0.0, -5.69], "lowest_form": {"mean_distance_from_Hf_to_its_4_nearest_N_Å": [1.916, 1.923, 1.93]}, "saddle": {"mean_distance_from_Hf_to_its_2_nearest_N_Å": [1.884, 1.891, 1.898]}, "barrier_eV": [3.843, 3.88, 3.906]}, "biaxial_strain_on_(0 0 1)_unless_another_is_named": {"strain_%": [-2.0, -1.0, 0.0, 1.0, 2.0], "stress_GPa": [-19.91, -9.59, 0.0, 8.9, 17.17], "volume_change_per_unit_strain": 1.58, "lowest_form": {"plane": ["(0 1 0)", "(0 1 0)", null, "(0 0 1)", "(0 0 1)"], "mean_distance_from_Hf_to_its_4_nearest_N_Å": [1.909, 1.916, 1.923, 1.93, 1.938]}, "saddle": {"plane": ["(1 0 0)", "(1 0 0)", null, "(0 0 1)", "(0 0 1)"], "mean_distance_from_Hf_to_its_2_nearest_N_Å": [1.868, 1.879, 1.891, 1.894, 1.898]}, "barrier_eV": [4.344, 4.103, 3.88, 3.966, 4.059]}, "uniaxial_stress_along_[1 1 0]_unless_another_is_named": {"strain_%": [-1.0, 0.0, 1.0], "stress_GPa": [-9.6, 0.0, 8.99], "volume_change_per_unit_strain": 0.79, "lowest_form": {"direction": ["[1 0 1]", null, "[1 -1 0]"], "mean_distance_from_Hf_to_its_4_nearest_N_Å": [1.92, 1.923, 1.926]}, "saddle": {"direction": ["[1 0 1]", null, "[1 1 0]"], "mean_distance_from_Hf_to_its_2_nearest_N_Å": [1.886, 1.891, 1.889]}, "barrier_eV": [4.016, 3.88, 3.826]}}, "run_times": ["r²SCAN relaxation and search for lower states of the perfect supercell, in the DFT code (256 atoms): 100 s on 8 vCPUs (AMD EPYC).", "r²SCAN relaxation and search for lower states, in the DFT code (257 atoms): 302 s on 8 vCPUs (AMD EPYC).", "r²SCAN relaxations and searches for lower states under strain of the perfect supercell, in the DFT code, 7 runs (256 atoms): 153 to 431 s each on 8 vCPUs (AMD EPYC).", "r²SCAN relaxations and searches for lower states under strain, in the DFT code (257 atoms): 1,366 s on 8 vCPUs (AMD EPYC).", "r²SCAN saddle search and search for lower states, in the DFT code (257 atoms): 2,651 s on 8 vCPUs (Intel Xeon).", "r²SCAN saddle searches and searches for lower states under strain, in the DFT code (257 atoms): 3,558 s on 8 vCPUs (Intel Xeon).", "HSE06 relaxation and search for lower states of the perfect supercell, in the DFT code (256 atoms): 29 s on one H200.", "HSE06 relaxation and search for lower states, in the DFT code (257 atoms): 34 s on one H100.", "HSE06 saddle search and search for lower states, in the DFT code (257 atoms): 66 s on one H100.", "PBEsol relaxation and search for lower states of the perfect supercell, in the DFT code (256 atoms): 63 s on 8 vCPUs (AMD EPYC).", "PBEsol relaxation and search for lower states, in the DFT code (257 atoms): 167 s on 8 vCPUs (Intel Xeon).", "PBEsol saddle search and search for lower states, in the DFT code (257 atoms): 230 s on 8 vCPUs (AMD EPYC)."]}